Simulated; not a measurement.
{"formula": "Ba3IrIn3", "space_group": "C2/m", "property": "Bader charges", "method": {"name": "r²SCAN, with Bader's analysis of the density", "program": "our DFT code", "known_error": "In our tests on over 100 crystals, our DFT code's and VASP's mean charges of an element differed by 0.01 e in the median, and by about 0.3 e at most, in perchlorates, where our DFT code's match a calculation with all the electrons."}, "notes": ["Sites are numbered by element in the order of the structure's list, and are given only where an element's atoms differ by 0.05 e or more.", "A Bader charge is not an oxidation state: in a salt it's usually smaller, and in an alloy it also counts how the atoms share the space.", "Our own script averages the atoms' charges, and gives any maximum of the density on a bond between two like atoms of a non-metal or metalloid to those atoms.", "Electrons between the atoms, as in an electride, count as an atom's unless the density has a maximum there.", "The values leave out spin–orbit coupling."], "structure": {"cell": {"a": 13.361, "b": 4.362, "c": 17.381, "beta": 107.43}, "sites": [["Ba", "4i", 0.0214, 0, 0.3946], ["Ba", "4i", 0.1175, 0, 0.9187], ["Ba", "4i", 0.2436, 0, 0.251], ["Ir", "4i", 0.3003, 0, 0.622], ["In", "4i", 0.3076, 0, 0.4606], ["In", "4i", 0.401, 0, 0.9204], ["In", "4i", 0.4682, 0, 0.762]], "relaxed_in": "r²SCAN", "starting_structure": "a calculated one from the Alexandria database"}, "values": {"mean_charges_e": {"Ba": 1.13, "Ir": -1.5, "In": -0.63}, "charges_of_unlike_sites_e": {"Ba1": 1.16, "Ba2": 1.11, "Ba3": 1.13, "In1": -0.04, "In2": -1.06, "In3": -0.79}, "mean_basin_volumes_Å3": {"Ba": 31.9, "Ir": 31.5, "In": 38.1}}, "ground_state": {"method": "r²SCAN", "program": "our DFT code", "energy_above_hull_meV_per_atom": 72, "magnetic_order": "none"}, "run_times": {"this_property": ["Our DFT code, r²SCAN single point with Bader charges (14 atoms, 216 k-points): 22 s on 16 vCPUs (AMD EPYC)."]}}